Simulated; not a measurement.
{"formula": "Zn2TeSe", "space_group": "Cm", "property": "point defect", "of": {"defect": "Te on Zn's site", "site": ["Zn", "2a", 0.2363, 0, 0.7482]}, "method": {"name": "r²SCAN+rVV10 supercell at one k-point, searched from several starting structures in PBEsol, corrected for its size, and set against HSE06's band edges", "program": "VASP 6.6.1, with our DFT code for the band edges and the permittivity, and pydefect 0.10.1 for the correction", "known_error": "This sort of defect wasn't checked systematically, but donors' levels deeper than 0.1 eV were 0.4 eV from measured ones on average, and anion vacancies' 0.6 eV; formation energies were 0.5 eV off for Schottky and Frenkel pairs, nearly all in halides, and a like calculation of neutral oxygen vacancies was 0.8 eV off."}, "notes": ["Charges from +4 to −2 were calculated, in a supercell of 48 atoms whose images lie 11.0 Å apart. There, at one mean-value k-point, away from Γ, VASP relaxed 30 defect structures with PBEsol, and then, with r²SCAN+rVV10, the best at each charge that the defect held. A relaxation stops, often at its first step in the second functional, once it is predicted to gain under 4 meV more in the first or 8 meV in the second, and that gain is counted. One that runs out of steps may have up to 50 meV left. The size correction (after Kumagai and Oba) uses a static permittivity of 9.9 to 10.1 by axis. Of three sites it is on the one that is lowest at a charge of +4, by 0.03 and 0.31 eV in PBEsol. Its other charges were started only there, and on another site its levels may differ. Of the four sites that Zn has, only three were calculated.", "The remaining notes are on the crystal's structure and ground state.", "The gap in r²SCAN+rVV10 is typically 20 to 30% too narrow, by our tests.", "With spin–orbit coupling a gap in r²SCAN+rVV10 is usually too narrow, so it needn't be nearer the real one than the gap without."], "caution": "Some of these results are doubtful; see the notes after them.", "structure": {"cell": {"a": 13.736, "b": 4.154, "c": 7.17, "beta": 100.22}, "sites": [["Zn", "2a", 0, 0, 0], ["Zn", "2a", 0.2363, 0, 0.7482], ["Zn", "2a", 0.4827, 0, 0.4668], ["Zn", "2a", 0.7463, 0, 0.2215], ["Te", "2a", 0.4301, 0, 0.8009], ["Te", "2a", 0.6761, 0, 0.54], ["Se", "2a", 0.1819, 0, 0.0543], ["Se", "2a", 0.9276, 0, 0.2906]], "relaxed_in": "r²SCAN+rVV10", "starting_structure": "a calculated one from the Alexandria database"}, "values": {"host_band_gap_eV": 2.1, "stable_charges": [2, 1, 0, -1, -2], "transition_levels": [{"charges": "+2/+1", "above_valence_band_eV": 0.14, "below_conduction_band_eV": 1.97}, {"charges": "+1/0", "above_valence_band_eV": 0.72, "below_conduction_band_eV": 1.38}, {"charges": "0/-1", "above_valence_band_eV": 1.42, "below_conduction_band_eV": 0.68}, {"charges": "-1/-2", "above_valence_band_eV": 1.68, "below_conduction_band_eV": 0.42}], "formation_energy_with_fermi_level_at_valence_band_top_eV": {"+2": 1.35, "+1": 1.49, "0": 2.21, "-1": 3.63, "-2": 5.31}, "formation_energy_with_fermi_level_in_mid_gap_eV": 2.21, "growth_for_these_energies": {"favours_the_defect": "most", "chemical_potentials_from_elements_at_0_K_eV": {"Te": 0.0, "Zn": -1.07}, "in_equilibrium_with": ["the phases into which the crystal would decompose, in its place", "elemental Te", "solid ZnTe from the Materials Project"]}, "opposite_growth": {"chemical_potentials_from_elements_at_0_K_eV": {"Te": -1.07, "Zn": 0.0}, "in_equilibrium_with": ["the phases into which the crystal would decompose, in its place", "elemental Zn", "solid ZnTe from the Materials Project"], "adds_to_formation_energy_eV": 2.14}, "unpaired_electrons": {"+2": 0, "+1": 1, "0": 0, "-1": 1, "-2": 0}, "capture_of_a_carrier": {"charge_before": 1, "captures": "electron", "zero_phonon_line_eV": 1.38, "relaxation_energy_eV": 0.35, "mean_phonon_energy_meV": 18, "huang_rhys_factor": 20.0, "classical_barrier_to_nonradiative_capture_eV": 0.75, "emission_peak_if_radiative_eV": 1.03, "emission_width_at_300_K_eV": 0.32}}, "ground_state": {"method": "r²SCAN+rVV10", "program": "our DFT code", "energy_above_hull_meV_per_atom": 18, "magnetic_order": "none"}, "notes_on_the_results": {"notes": ["Aligned by the mean electrostatic potential, HSE06's valence-band top lies 0.27 eV below r²SCAN+rVV10's, and its conduction-band bottom 0.24 eV above r²SCAN+rVV10's, whose gap is 1.59 eV with the supercell's settings. These values leave out spin–orbit coupling, which narrows the ground state's gap by 0.17 eV. Unless it is said below, a deep level stays put while those edges move, so its depth changes by that edge's shift.", "At a charge of +2, it has 3 Te at 2.84 to 2.91 Å and 1 Se at 2.84 Å, where Zn had 1 Se at 2.44 Å and 3 Te at 2.61 Å. At a charge of +1, with one unpaired electron and 83% of the atoms' spin on two Te, it has 3 Te at 2.81 to 3.29 Å and 1 Se at 2.84 Å, where Zn had 1 Se at 2.44 Å and 3 Te at 2.61 Å, and lies 0.6 Å off the site. At a charge of 0, it has 2 Te at 2.80 Å and 1 Se at 2.83 Å, where Zn had 1 Se at 2.44 Å and 3 Te at 2.61 Å (of which 1 Te is now 3.58 Å away), and lies 0.9 Å off the site. At a charge of −1, with one unpaired electron and 74% of the atoms' spin on two Te, it has 1 Se at 2.63 Å, 1 Zn at 2.73 Å and 2 Te at 3.00 to 3.26 Å, where Zn had 1 Se at 2.44 Å and 3 Te at 2.61 Å (of which 1 Te is now 3.56 Å away), and lies 1.3 Å off the site, and one Se atom has moved 1.1 Å away from the defect's site. At a charge of −2, it has 1 Se at 2.64 Å, 2 Zn at 2.66 to 2.80 Å and 1 Te at 3.01 Å, where Zn had 1 Se at 2.44 Å and 3 Te at 2.61 Å (of which 2 Te are now 3.57 Å away), and lies 1.5 Å off the site, and one Se atom has moved 1.3 Å away from the defect's site.", "These energies put the crystal 18 meV per atom above its competing phases of other formulas, which is within the functional's error, so it is taken as level with them, which narrows the chemical potentials' range or fixes them.", "At a charge of +1 the defect can capture an electron from the conduction-band bottom, which frees 1.38 eV. The atoms then move, by 4.3 amu^½ Å in mass-weighted distance, and give 0.35 eV to phonons, so the emission peaks at 1.03 eV. Of that relaxation, 0.07 eV is the correction for the cell's size, mostly for the ions' polarisation beyond it. The motion and its forces are only those within the cell. By the forces that set off that motion, the phonons' mean energy is 18 meV, and so the Huang–Rhys factor is 20. That makes the band 0.19 eV wide at half its height in the cold, and 0.32 eV at 300 K. The two states' parabolas cross 0.75 eV up, which is the classical barrier to capture without light. Any error in HSE06's gap passes into these energies. Stiff modes rule the phonons' mean energy, so the Huang–Rhys factor is a lower bound. In our tests in GaN, this method's emission peaks were 0.15 to 0.9 eV too low.", "That near the valence-band top, and at so high a charge, (+2/+1) may not lie in the gap at all, given the error of the correction for the cell's size.", "The level (+2/+1) lies inside r²SCAN's own valence band, and would leave the gap if it moved with that edge to HSE06's. Only the nearest neighbours are listed, so longer bonds may be left out.", "Another form of this crystal is 4 meV per atom lower, so this one may be unstable to a distortion that this supercell can't hold."]}, "run_times": {"this_property": ["Our DFT code, r²SCAN single point, 2 runs (8 atoms): 9 s (60 k-points) and 20 s (192 k-points) on 4 vCPUs (AMD EPYC).", "Our DFT code, r²SCAN single point with band energies, 4 runs (8 atoms): from 11 s (60 k-points, bands at 15 k-points) to 27 s (60 k-points, bands at 108 k-points) on 4 vCPUs (AMD EPYC), summing to 63 s.", "Our DFT code, HSE06 single point with band energies (8 atoms, 64 k-points, bands at 1 k-point): 72 s on 16 vCPUs (AMD EPYC).", "Our DFT code, r²SCAN DFPT Γ-point phonons, permittivity and Born charges with their ground state (8 atoms, 80 k-points, 480-point k-mesh for the density and further k-points of its own for the field's response): 2.2 min on 16 vCPUs (AMD EPYC).", "pydefect, finite-size charge corrections, 30 runs: 2 to 3 s each on 4 vCPUs, summing to 67 s.", "Its runs, timed or not, include those on the perfect crystal, and any on an element, but not those behind its hull of competing phases."]}}